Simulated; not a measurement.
{"formula": "Cs2NaBi", "space_group": "P6_3/mmc", "property": "refractive index and optical absorption", "method": {"name": "r²SCAN with spin–orbit coupling, by independent particles, with the shift that would give HSE06's gap without the coupling, and without excitons, local fields or phonons", "program": "dft"}, "notes": ["Optical spectrum by independent particles, in the DFT code with r²SCAN and spin–orbit coupling, on the structure that r²SCAN+rVV10 relaxed, without excitons, local fields or phonons. Each transition is smeared by 0.1 eV, which limits how well an onset is placed.", "The remaining notes are on the crystal's structure and ground state.", "The ground state's two gaps alone don't show whether spin–orbit coupling has inverted the bands.", "Without spin–orbit coupling, the gap in r²SCAN+rVV10 of a compound of Pb, Bi or Po can be far wider than the real one, as it is in PbTe and Bi₂Te₃.", "With spin–orbit coupling a gap in r²SCAN+rVV10 is usually too narrow, unless the bands are inverted, so it needn't be nearer the real one than the gap without."], "caution": "Some of these results are doubtful; see the notes after them.", "values": {"refractive_index_at_589_nm": null, "onset_of_direct_absorption_at_1_per_μm_eV": null}, "structure": {"cell": {"a": 5.862, "c": 12.492}, "sites": [["Cs", "4f", "1/3", "2/3", 0.5855], ["Na", "2b", 0, 0, 0.25], ["Bi", "2c", "1/3", "2/3", 0.25]], "relaxed_in": "r²SCAN+rVV10", "starting_structure": "a calculated one from the Open Quantum Materials Database"}, "ground_state": {"method": "r²SCAN+rVV10", "program": "dft", "energy_above_hull_meV_per_atom": 0, "magnetic_order": "none"}, "notes_on_the_results": {"notes": ["Since the unshifted direct gap with the coupling is so narrow, none of the figures in these notes is given as a value.", "Every transition is moved up by 0.06 eV, which without the coupling would make the least direct gap 0.60 eV, as in HSE06. The coupling narrows r²SCAN's least direct gap by 0.42 eV, to 0.12 eV, which the shift makes 0.18 eV. It narrows r²SCAN's band gap by 0.42 eV, and the same change turns the 0.60 eV in HSE06 into 0.18 eV.", "Averaged over polarisations, absorption reaches 1 per μm (10⁴ cm⁻¹) at 0.60 eV, which is 0.42 eV above the band gap of 0.18 eV, and 10 per μm at 1.38 eV. At 589 nm (2.10 eV) it is 25 per μm. Direct absorption that is under 1 per μm, but can still matter in a thick piece, begins at the least direct gap of 0.18 eV. The value at 589 nm is rough: near that height above the edge, a sum on this k-mesh without the coupling is up to 30% off the converged absorption. The absorption that is given below without the coupling is the converged one.", "Some polarisation reaches 1 per μm at 0.58 eV, and at 0.69 eV all of them do, a spread of 0.11 eV. By axis, it is first reached at 0.58 eV across c and 0.69 eV along c.", "Up to 7 eV, the mean ε₂, smoothed by 0.1 eV, has peaks of 9.0 at 1.6 eV and 8.7 at 3.2 eV.", "With the ions held, the mean permittivity is 8.71 in the static limit, for a long-wave index of 2.95 and a birefringence of 0.224. At 589 nm the mean refractive index is 2.56 (2.53 across c and 2.62 along c), with a birefringence of 0.097. That photon's energy lies above the direct gap, so the index there is the real part of a complex one, and can change fast with the wavelength. The mean index rises by 0.1253 from 656 to 486 nm, for an Abbe number of 12.4, which doesn't count, since the crystal absorbs at or near those wavelengths.", "Sunlight (AM1.5G) offers 69.0 mA/cm² above the band gap of 0.18 eV, of which a film 500 nm thick on a mirror, with no reflection at its front, absorbs 62.6. With only the radiative loss of a perfect absorber with that gap, the film's efficiency would be 0.9%.", "Without the coupling, by the same functional and shift, absorption would reach 1 per μm at 0.92 eV, which is 0.32 eV above its band gap of 0.60 eV; the spread between polarisations would be 0.14 eV; at 589 nm the absorption would be 33 per μm and the index 2.89; the film's efficiency would be 15.7%.", "With the coupling the unshifted direct gap is under 0.15 eV. In this sum one k-point at so narrow a gap stands for its whole cell of the mesh, or is missed, so the absorption near the edge and the permittivity can be out several times over."], "on_the_method": {"known_error": "Our tests don't cover a spectrum that fails its checks."}}, "run_times": {"this_property": ["r²SCAN single point, 2 runs (8 atoms): 6 s (147 k-points) and 7 s (32 k-points) on 4 vCPUs (Intel Xeon).", "r²SCAN single point with band energies, 2 runs (8 atoms, 81 k-points): 10 s (bands at 3 k-points) and 12 s (bands at 56 k-points) on 4 vCPUs.", "HSE06 single point with band energies (8 atoms, 75 k-points, bands at 5 k-points): 17 s on 16 vCPUs (AMD EPYC).", "r²SCAN+SOC single point with band energies (8 atoms, 75 k-points, with a search for the band edges over many further k-points): 11 s on 16 vCPUs (Intel Xeon).", "r²SCAN+SOC ground state and band symmetries (8 atoms, 72 k-points): 44 s on 16 vCPUs (Intel Xeon).", "r²SCAN+SOC single point with independent-particle optics (8 atoms, 108 k-points, 6,912-point k-mesh for the optics, 206 bands): 4.8 min on 16 vCPUs (AMD EPYC).", "r²SCAN single point with independent-particle optics (8 atoms, 108 k-points, 6,912-point k-mesh for the optics, 103 bands): 37 s on 16 vCPUs (AMD EPYC).", "r²SCAN single point with independent-particle optics (8 atoms, 108 k-points, 103 bands, k·p interpolation between the k-points): 59 s on 4 vCPUs (AMD EPYC).", "Together these used 1.9 vCPU-hours."]}}